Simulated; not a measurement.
{"formula": "HgZnTe2", "space_group": "Pmc2_1", "property": "spontaneous polarisation and its reversal", "method": {"name": "r²SCAN+rVV10, with a search for a non-polar structure from which the Berry phase could be followed, at 0 K", "program": "The DFT code, with our own scripts for that search", "known_error": "In our tests on eight crystals a second program repeated the reference's energy within about 4 meV per atom, but those references all had sound paths to their crystals, and lay less than 200 meV per atom above them."}, "notes": ["The reference was relaxed with its symmetry held, and is given with its own axes, origin and order of sites.", "Of four far references that were found, DFT was given only the two that a learned potential, PET-OMat, chose after relaxing each itself. No value here is the potential's.", "References were sought only in the crystal's primitive cell. An antipolar order that needs a larger cell wasn't tried, and could lie far lower, even below the crystal.", "The values leave out spin–orbit coupling.", "The remaining notes are on the crystal's structure and ground state.", "The ground state's two gaps alone don't show whether spin–orbit coupling has inverted the bands.", "Without spin–orbit coupling, a narrow gap in r²SCAN+rVV10 of a compound of Sb, Te, Hg or Tl can be too wide as well as too narrow.", "With spin–orbit coupling a gap in r²SCAN+rVV10 is usually too narrow, unless the bands are inverted, so it needn't be nearer the real one than the gap without."], "caution": "Some of these results are doubtful; see the notes after them.", "structure": {"cell": {"a": 4.421, "b": 7.71, "c": 7.327}, "sites": [["Hg", "2a", 0, 0.1731, 0], ["Zn", "2b", 0.5, 0.3364, 0.4907], ["Te", "2a", 0, 0.1769, 0.3834], ["Te", "2b", 0.5, 0.3497, 0.8512]], "relaxed_in": "r²SCAN+rVV10", "starting_structure": "a calculated one from the Alexandria database"}, "values": {"spontaneous_polarisation_μC_per_cm2": null, "switching_barrier_upper_bound_meV_per_atom": null, "polar_well_depth_upper_bound_meV_per_atom": null, "ideal_switching_field_upper_bound_MV_per_cm": null, "reference_energy_above_the_crystal_meV_per_atom": 193, "reference_structure": {"space_group": "Pmma", "cell": {"a": 6.965, "b": 4.603, "c": 8.01}, "sites": [["Hg", "2e", 0.25, 0, 0.1592], ["Zn", "2f", 0.25, 0.5, 0.6665], ["Te", "2e", 0.25, 0, 0.8172], ["Te", "2f", 0.25, 0.5, 0.3452]]}}, "ground_state": {"method": "r²SCAN+rVV10", "program": "dft", "energy_above_hull_meV_per_atom": 13, "magnetic_order": "none"}, "notes_on_the_results": {"notes": ["No polarisation or barrier is given. The reference is a non-polar structure halfway to the reversed crystal, but it has no gap, or one under 0.15 eV, in r²SCAN+rVV10 (whose gaps are usually too narrow). Each atom is taken straight to a nearby place of its kind in the reversed copy, so routes on which a group turns far, and most on which layers slide, aren't tried.", "With no firm path to it, a reference this high says little of how firmly the crystal is polar, and no depth is given for the polar well.", "The search went on to far references, which take a large shear, or a shift of over 1.2 Å for some atom or 0.56 Å as a root mean square. Their paths' values are printed only for comparison, since a real crystal may well not switch by so long a route.", "A far one, in space group P-1, lies 211 meV per atom above the crystal. It gives no polarisation, since it has no gap, or one under 0.15 eV, in r²SCAN+rVV10 (whose gaps are usually too narrow).", "A far one, in space group P2_1/c, lies 239 meV per atom above the crystal. It gives no firm polarisation, since it has no gap, or one under 0.15 eV, in r²SCAN+rVV10 (whose gaps are usually too narrow). Followed across the little gap that is left, its path gives a polarisation of 45.9 μC/cm² along −c and a barrier of 239 meV per atom, which are too unsure to be given as values.", "The remaining notes are on the crystal's structure and ground state.", "Another structure of this formula, one built by analogy in space group I-42d, lies 10 meV per atom below the crystal."]}, "run_times": {"this_property": ["r²SCAN+rVV10 relaxation (8 atoms, 72 k-points, 7 steps): 22 s on 4 vCPUs (Intel Xeon).", "r²SCAN+rVV10 relaxation, 7 runs (8 atoms): from 9 s (144 k-points, 5 steps) to 55 s (72 k-points, 15 steps) on 16 vCPUs, summing to 3.5 min.", "The learned potential PET-OMat, screening of polarisation-switching paths (8 atoms, 4 paths): 23 s on 4 vCPUs (AMD EPYC).", "r²SCAN+rVV10 single point (8 atoms, 390 k-points): 9 s on 16 vCPUs (AMD EPYC).", "r²SCAN+rVV10 single point with band energies (8 atoms, 108 k-points, bands at 175 k-points): 15 s on 16 vCPUs (Intel Xeon).", "r²SCAN+rVV10 single point with band energies, 3 runs (8 atoms, 108 k-points): from 17 s (bands at 10 k-points) to 18 s (bands at 25 k-points) on 4 vCPUs (Intel Xeon), summing to 53 s.", "r²SCAN+rVV10 single point with Berry-phase polarisation, 10 runs (8 atoms, 270 k-points): 7 to 24 s each on 16 vCPUs, summing to 3.1 min.", "r²SCAN+rVV10 single point with Berry-phase polarisation (8 atoms, 270 k-points): 82 s on 4 vCPUs (Intel Xeon).", "Together these used 2.1 vCPU-hours."]}}